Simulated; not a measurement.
{"formula": "Ba12CaAg5", "space_group": "Immm", "property": "orbital make-up of the electronic states", "method": {"name": "r²SCAN, with Löwdin's projections of the states", "program": "our DFT code", "known_error": "In our tests on 61 crystals, our DFT code and VASP agreed within 0.05 eV on a centre and 1 point on a share nine times in ten, but another choice of orbitals often changes a share by 10 to 60% of itself, and typically moves a centre by 0.1 eV, or by 0.3 for an early metal's d and 0.7 for a metal's p."}, "notes": ["Our DFT code projects the states on free atoms' orbitals, made orthogonal by Löwdin's method, and our own script averages over energy, so counts and shares are approximate.", "The remaining notes are on the crystal's structure and ground state.", "r²SCAN can give a metal moments that are too large, or that the real one lacks, and can choose the wrong order."], "caution": "Some of these results are doubtful; see the notes after them.", "structure": {"cell": {"a": 11.459, "b": 11.975, "c": 12.546}, "sites": [["Ba", "8l", 0, 0.1854, 0.294], ["Ba", "8m", 0.312, 0, 0.1756], ["Ba", "8n", 0.2043, 0.3236, 0], ["Ca", "2a", 0, 0, 0], ["Ag", "2c", 0.5, 0.5, 0], ["Ag", "4h", 0, 0.374, 0.5], ["Ag", "4j", 0.5, 0, 0.3844]], "relaxed_in": "r²SCAN", "starting_structure": "a calculated one from the Alexandria database"}, "values": {"filled_shells": null, "shares_at_the_fermi_level_percent": null}, "ground_state": {"method": "r²SCAN", "program": "our DFT code", "energy_above_hull_meV_per_atom": 19, "magnetic_order": "ferromagnetic", "kind_of_order_is_decided_in_this_method": false}, "notes_on_the_results": {"notes": ["A run for this analysis departs from the ground state's: a moment differs by 1.49 μB. So one of the two isn't converged, or they are in different states. For that reason its figures, which follow, don't count as the crystal's values. Filled states per atom, of the shells that this analysis covers, with their centre, and in brackets their mean energies around the 10% and the 90% mark: Ba 5p, 6.0 electrons at −14.64 eV (−14.84 to −14.46); Ag 4d, 9.9 electrons at −4.94 eV (−5.36 to −4.60). Energies are from the Fermi level, and states are counted down to −12 eV, or −17 for Ba 5p. A shell may have gaps between its marks, and a little weight in a distant band can pull either one far out.", "A run for this analysis departs from the ground state's: a moment differs by 1.49 μB. So one of the two isn't converged, or they are in different states. For that reason its figures, which follow, don't count as the crystal's values. States at the Fermi level, per eV and per atom of each element: Ba 5d 1.102, Ca 3d 0.519 and Ag 4d 0.024. So the states there are 76% Ba 5d, 3% Ca 3d, 1% Ag 4d and 21% in other orbitals. The d shell of Ba is wide enough to take in part of its neighbours' states, so its share can be too high. All the states, of both spins, per eV and atom: 0.972 at the Fermi level. Below it they average 0.889 over 0.3 eV and 0.693 over 1.5 eV, and above it 1.031 and 1.485. Within 1.5 eV of the Fermi level, and averaged over about 0.1 eV, that density is highest (1.86) at +0.80 eV. It is lowest (0.23) at the lower end of that range.", "The remaining notes are on the crystal's structure and ground state.", "The magnetic order is undecided, since a rougher run with opposed spins, which are slight within the atomic spheres, ended near or below parallel spins and wasn't followed up."]}, "run_times": {"this_property": ["Our DFT code, r²SCAN single point with density of states, 4 runs (18 atoms, 8×8×8 k-mesh for the density of states, spin-polarised): from 9.0 min (5×5×5 k-mesh) to 27 min (7×7×7 k-mesh) on 16 vCPUs, summing to 65 min.", "Our DFT code, r²SCAN single point with density of states, 4 runs (18 atoms, 8×8×8 k-mesh for the density of states, spin-polarised): from 11 min (5×5×5 k-mesh) to 21 min (7×7×7 k-mesh) on 32 vCPUs (AMD EPYC), summing to 64 min.", "Together these used 52 vCPU-hours.", "Of these, the runs added for the analysis of the shells (methods run: r²SCAN) used 24 vCPU-hours.", "Of these, the runs added for the analysis of the Fermi level (methods run: r²SCAN) used 28 vCPU-hours.", "A calculation may also rest on runs that weren't added for it."]}}